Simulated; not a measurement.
{"formula": "Sc4PdZn2Ga", "space_group": "R-3m", "property": "relaxed structure and formation energy", "method": {"name": "r²SCAN", "program": "dft", "known_error": "On alloys and other crystals with few anions or none in our tests, it missed measured formation enthalpies by 0.05 eV per atom and volumes by 1.5% on average. Its competing phases and elements may have used one too. Put on one zero, their energies agreed within 0.13 meV per atom in nine of ten, but about one magnetic run in fifty ended in another state."}, "notes": ["A learned potential took the relaxation's first steps, and DFT finished it. No distortion of lower symmetry was looked for, except any that an order of spins or orbitals brings, so the crystal may be unstable against one.", "The hull is built from a list of measured and predicted phases of these elements, in the same method. Most of those were relaxed by a learned potential and then loosely by DFT, which in a few left the potential's cell as it was.", "In our tests the cohesive energies of 22 transition metals missed by 0.4 eV per atom on average, and a compound carries its elements' errors in proportion.", "The states at the Fermi level are averaged over about 0.1 eV.", "A label such as Sc1 counts that element's sites, in the structure's order.", "Our list of phases has no other structure of this formula, so none was compared."], "structure": {"cell": {"a": 4.701, "c": 22.991}, "sites": [["Sc", "6c", 0, 0, 0.124], ["Sc", "6c", 0, 0, 0.3741], ["Pd", "3a", 0, 0, 0], ["Zn", "6c", 0, 0, 0.25], ["Ga", "3b", 0, 0, 0.5]], "relaxed_in": "r²SCAN", "before_relaxation": {"source": "a calculated one from the Alexandria database", "space_group": "R-3m", "cell": {"a": 4.72, "c": 23.156}, "sites": [["Sc", "6c", 0, 0, 0.1244], ["Sc", "6c", 0, 0, 0.3742], ["Pd", "3a", 0, 0, 0], ["Zn", "6c", 0, 0, 0.2499], ["Ga", "3b", 0, 0, 0.5]]}}, "values": {"formation_energy_eV_per_atom": -0.606, "energy_above_hull_meV_per_atom": 5, "cohesive_energy_eV_per_atom": 3.86, "band_gap_eV": 0.0, "states_at_fermi_level_per_eV_per_atom": 0.57, "unenhanced_sommerfeld_coefficient_mJ_per_K2_per_mol_of_atoms": 1.34, "density_g_per_cm3": 5.51, "volume_Å3_per_atom": 18.33, "magnetic_order": "none", "dimensions_of_bonding": 3, "is_polar": false, "nearest_neighbours_Å": {"Sc–Pd": 2.85, "Sc–Zn": 2.85, "Sc–Ga": 2.89}, "neighbours": {"Sc1": "1 Pd at 2.85 Å, 4 Zn (3 at 2.87 and 1 at 2.90 Å), 3 Ga at 2.89 Å and 6 Sc (3 at 3.32 and 3 at 3.35 Å)", "Sc2": "4 Zn (1 at 2.85 and 3 at 2.88 Å), 3 Pd at 2.87 Å, 1 Ga at 2.89 Å and 6 Sc (3 at 3.30 and 3 at 3.32 Å)", "Pd": "8 Sc (2 at 2.85 and 6 at 2.87 Å) and 6 Zn at 3.32 Å", "Zn": "8 Sc at 2.85 to 2.90 Å, 3 Pd at 3.32 Å and 3 Ga at 3.32 Å", "Ga": "8 Sc at 2.89 Å and 6 Zn at 3.32 Å"}, "lowest_mixture_of_other_formulas": [{"formula": "Sc3Zn2Ga", "space_group": "P-3m1", "share_of_atoms": 0.525, "formation_energy_eV_per_atom": -0.509, "structure_is_from": "Alexandria"}, {"formula": "Sc3Pd2Zn", "space_group": "P4/mmm", "share_of_atoms": 0.375, "formation_energy_eV_per_atom": -0.746, "structure_is_from": "OQMD"}, {"formula": "Sc3Ga2", "space_group": "I4/mcm", "share_of_atoms": 0.062, "formation_energy_eV_per_atom": -0.643, "structure_is_from": "the Materials Project"}, {"formula": "ScZnGa", "space_group": "P6_3mc", "share_of_atoms": 0.037, "formation_energy_eV_per_atom": -0.617, "structure_is_from": "our own calculations"}], "energy_above_that_mixture_meV_per_atom": 5}, "notes_on_the_results": {"notes": ["The formation energy is relative to hcp Sc (ferromagnetic in r²SCAN, unlike the real metal; the moments lower that metal by about 40 meV per Sc atom), fcc Pd (ferromagnetic in r²SCAN, unlike the real metal; the moments lower that metal by about 10 meV per Pd atom), hcp Zn and α-Ga.", "No lower state came from starting with parallel or opposed spins."]}, "run_times": {"relaxation_and_ground_state": ["The learned potential PET-MAD, first guess at the structure, which DFT may not use (8 atoms): 21 s on 4 vCPUs (AMD EPYC).", "r²SCAN single point, 11 runs: from 8 s (8 atoms, 64 k-points, spin-polarised) to 25 s (16 atoms, 128 k-points, spin-polarised, light settings) on 4 vCPUs (AMD EPYC), summing to 3.0 min.", "r²SCAN relaxation (8 atoms, 256 k-points, 5 steps): 11 s on 4 vCPUs (AMD EPYC).", "r²SCAN single point with band energies (8 atoms, 338 k-points, bands at 154 k-points): 9 s on 16 vCPUs (AMD EPYC).", "Together these used 16 vCPU-minutes."]}}